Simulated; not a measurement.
{"formula": "Rh4Zn", "space_group": "I4/m", "property": "Bader charges", "method": {"name": "r²SCAN, with Bader's analysis of the density", "program": "our DFT code", "known_error": "In our tests on over 100 crystals, our DFT code's and VASP's mean charges of an element differed by 0.01 e in the median, and by about 0.3 e at most, in perchlorates, where our DFT code's match a calculation with all the electrons."}, "notes": ["A Bader charge is not an oxidation state: in a salt it's usually smaller, and in an alloy it also counts how the atoms share the space.", "Our own script averages the atoms' charges, and gives any maximum of the density on a bond between two like atoms of a non-metal or metalloid to those atoms.", "Electrons between the atoms, as in an electride, count as an atom's unless the density has a maximum there."], "values": {"mean_charges_e": {"Rh": -0.12, "Zn": 0.49}, "mean_basin_volumes_Å3": {"Rh": 14.5, "Zn": 10.4}}, "structure": {"cell": {"a": 5.992, "c": 3.8}, "sites": [["Rh", "8h", 0.1975, 0.3978, 0], ["Zn", "2a", 0, 0, 0]], "relaxed_in": "r²SCAN", "starting_structure": "a calculated one from the Alexandria database"}, "ground_state": {"method": "r²SCAN", "program": "our DFT code", "energy_above_hull_meV_per_atom": 29, "magnetic_order": "none"}, "run_times": {"this_property": ["Our DFT code, r²SCAN single point with Bader charges (5 atoms, 1,296 k-points): 17 s on 4 vCPUs (AMD EPYC)."]}}